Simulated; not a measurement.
{"formula": "ZnSb", "space_group": "Pbca", "property": "the gap in a hybrid that is tuned to an exact condition in this crystal", "method": {"name": "an optimally tuned hybrid, starting from the crystal as relaxed in r²SCAN", "program": "Our DFT code; Quantum ESPRESSO 7.5 and the patched development version 8.0dev_s227 for the tuning; Wannier90 4.0.3", "run_in": "an optimally tuned hybrid", "in_general": "It is a PBE-based variant of Wing et al.'s hybrid (arXiv:2012.03278). Exact exchange has a share 1/ε∞ at long range. At short range it is tuned until removing an electron from a valence Wannier function costs its level's depth. Elements beyond Ni bring spin–orbit coupling. On 16 simple solids' measured cells, ours missed measured gaps by 0.13 eV on average, 0.4 at worst, allowing for omitted zero-point motion. Quantum ESPRESSO gives the energies, Wannier90 the function, pydefect the images' term and our DFT code the bands. Our own scripts find the share and the function's level and spread, and take spin–orbit coupling and off-mesh edges from a simpler hybrid."}, "notes": ["The crystal as relaxed in r²SCAN was calculated, with no atom moved, in a hybrid based on PBE whose share of exact exchange changes smoothly with the distance between electrons, from one value to another, and is half-way at 1.3 Å. That distance, set by a range parameter of 0.2 per bohr, is held fixed. Quantum ESPRESSO and Wannier90 tuned the share, and our DFT code gave the bands.", "The share at short range was tuned on a Wannier function of the topmost isolated valence bands (2.5 per formula unit), the one whose mean level was highest in a first trial. Its centre is at Sb, and its spread is 6.15 Å²."], "caution": "Some of these results are doubtful; see the notes after them.", "values": {"band_gap_by_the_optimally_tuned_hybrid_in_eV": null, "excess_of_the_least_direct_gap_over_the_band_gap_by_the_optimally_tuned_hybrid_in_eV": null, "tuned_share_of_exact_exchange_at_short_range_in_%": 21.1, "spread_of_the_Wannier_function_that_it's_tuned_on_in_Å²": 6.15}, "structure": {"cell": {"a": 6.22, "b": 7.729, "c": 8.138}, "sites": [["Zn", "8c", 0.0366, 0.1041, 0.1269], ["Sb", "8c", 0.1416, 0.5832, 0.8914]], "relaxed_in": "r²SCAN", "starting_structure": "a measured one from the Crystallography Open Database"}, "notes_on_the_results": {"notes": ["At long range the share is 4.6%, the inverse of the electronic permittivity, which by perturbation theory in r²SCAN is 21.7, the mean of the principal values 20.0, 20.8 and 24.4.", "In exact theory, taking an electron out of the highest filled level costs just that level's depth. A solid's bands are too spread out to show whether a hybrid obeys this, so it is asked of the function. In a cell of 32 atoms, with 0.10 eV added for the hole's periodic images, taking the electron out cost 0.03 eV more than the depth at a share of 18%, and 0.01 eV less than the depth at a share of 22%. A straight line through those gives the tuned share, 21.1%. An error of a tenth in the images' term would move that by 1.1 points.", "Band gap in the tuned hybrid, without spin–orbit coupling: 0.44 eV, indirect, from a point near k = (0.43, 0, 0) to a point near k = (0.27, 0.24, 0.12). At their nearest, the two edges' k-points lie 0.27 Å⁻¹ apart. The least direct gap is 0.74 eV, at a point near k = (0.47, 0, 0). Here k is in the reciprocal axes of the conventional cell.", "The gap with the coupling isn't given. With the coupling, r²SCAN's gap is 0.34 eV, but it may be one between inverted bands, which this hybrid would misjudge. In an ordinary gap the coupling makes about the same change in r²SCAN and in the hybrid, and that couldn't be shown here."]}, "run_times": {"this_calculation": ["Our DFT code, r²SCAN DFPT permittivity and Born charges with their ground state (16 atoms, 96 k-points, 1,200-point k-mesh for the field's response in a reduced basis): 16 min on 16 vCPUs (Intel Xeon).", "pydefect, image-charge correction: 2 s on 4 vCPUs (AMD EPYC).", "Our DFT code, PBE-based global hybrid single point (16 atoms, 54 k-points): 2.6 min on 16 vCPUs (AMD EPYC).", "Our DFT code, PBE-based global hybrid single point with band energies (16 atoms, 54 k-points, bands at 10 k-points): 5.3 min on 16 vCPUs (AMD EPYC).", "Our DFT code, range-separated hybrid single point (16 atoms, 54 k-points): 2.0 min on 16 vCPUs (AMD EPYC).", "Our DFT code, r²SCAN+SOC single point with band energies (16 atoms, 36 k-points, with a search for the band edges over many further k-points): 20 min on 16 vCPUs (AMD EPYC)."]}}